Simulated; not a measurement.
{"film": "NiAl", "face": "NiAl(110)", "precursor": "Ni(Me-amd)2", "co_reactants": ["AlH(CH3)2"], "abbreviations": {"HMe-amd": "N,N'-dimethylacetamidine, C4H10N2", "Me-amd": "N,N'-dimethylacetamidinate, C4H9N2"}, "about": "A calculated cycle of thermal atomic layer deposition (ALD), in growth on one face of the film itself, so it says nothing of nucleation on another material. Its values are calculated, and use a measurement only where they say so. The precursor and the process may never have been tried, and volatility wasn't calculated. * marks an adsorbed species, (g) a gas and (s) a solid. Formulas show which atoms are joined, and no multiple bonds.", "caveat": "In rev-vdW-DF2's tests of this slab with Cl, CO and an adatom, a finer k-mesh than the energies' moved an energy of adsorption by up to 0.02 eV (1.2%), a wider cell (where the site was the same) by 0.01 eV (1.1%), and more held layers by 0.04 eV (2.9%), where the percentages are of those energies' mean size.", "series": ["Thermal ALD on NiAl(110) with AlH(CH3)2, in which the metal's precursor changes", "Thermal ALD on NiAl(110) from Ni(Me-amd)2, in which the co-reactant changes", "Thermal ALD from Ni(Me-amd)2 and AlH(CH3)2, in which the film or its face changes"], "conditions": "Ni(Me-amd)2 at 10 Pa for 2 s, then AlH(CH3)2 at 100 Pa for 10 s, each followed by 5 s in vacuum. Single AlH(CH3)2 units are in equilibrium with larger molecules, which are taken to land as such units with no barrier.", "method": {"slab": "The slab was cut from the crystal at rev-vdW-DF2's lattice (a = 2.881 Å), and is 6.2 Å thick, with its lowest 50% of atoms held and Al and Ni outermost. In rev-vdW-DF2 it had the lowest surface energy of 8 endings of 5 low-index faces that aren't polar, each in its smallest cell, at chemical potentials midway between those of the film's equilibria with its two neighbouring solids.", "dft": "Plane-wave PAW DFT in our DFT code. Each adsorbed fragment and each step was calculated alone on a slab about 11 to 14 Å wide. Learned potentials proposed poses and paths, and rev-vdW-DF2 gave the structures and the adsorbates' harmonic vibrations. r²SCAN+rVV10, optB88-vdW and RPBE are single points on those. optB88-vdW is close kin to rev-vdW-DF2, so their agreement shows little. RPBE has no dispersion, and can leave a molecule unbound on those structures, which acts as a false barrier to its landing, so its kinetics means little for bulky precursors.", "network": "The steps were listed by rule: the loss of each ligand, the scissions of small fragments, chosen transfers of H and of ligands, and the ways to volatile products. A step outside that list may be faster. A metal complex or silane that any of our cycles doses is taken only in the pose in which it lands, even where a step makes it on the face. Some have a form that is lower by 0.2 to about 2 eV, so such a step can be far too slow. A larger ligand breaks down only by the one or two routes that a rough search with the learned potential PET-MAD found easiest, and takes H in one order. That choice matters: for one Ru precursor, adding other cycles' carbon fragments cut the growth 7 to 600 times, and the precursor's own deposition thousands of times. The co-reactant by itself runs on all this cycle's steps, which depend on the precursor's ligands, so its own deposit, and whether growth counts as self-limited, can differ greatly between cycles on one face.", "rates": "Harmonic transition-state theory, on the adsorbates' own modes less a saddle's lowest, with those under 50 cm⁻¹ raised to that, and ideal gases with their full entropy. There's no tunnelling, and equivalent paths count once. Diffusion and a molecule's landing in its adsorbed state are assumed to have no barrier. An atom joins or leaves a solid, with no barrier, as a bare adatom. On a flat face a lone one usually lies well above the solid, so the last ligand may leave more easily at a real step or island. A metal atom can also do so with one of the face's O, as at a kink, and in a further run with one halogen. Either can give etching, which may or may not be real. Where DFT's layers of a compound film's own elements, or of Al or Zn, gather into islands, atoms also pass straight between those and the solids, which can speed etching as well as growth, though a step's values are a lone adatom's. Other atoms first have to leave theirs.", "simulation": "Our own mean-field rate equations, with 15 sites a nm² and nothing fitted to measurements, ran from the clean face for up to 100 cycles. Residues can go on building up for thousands, so even a growth that isn't marked as still changing may later fall, or stop. By-products never return, one with a metal, Si or B but no C or H leaves no faster than its vapour pressure in that functional allows (where it isn't also a reactant, and the calculated solids and 100 Pa of O2 can make it up; RPBE's is often many powers of ten above the others', and can give false etching), and the face keeps its structure. In a cycle, residues stay on top and block the face, and a solid that their chemical potentials favour is only noted. The precursor was also run by itself, on the steps that all its cycles on this face share, and once more with its metal's carbides, nitrides, oxides and phosphides free to grow and one atomic layer of the film within reach. Any carbon of its own can also become graphite, with no barrier, in a third such run, and in no other. In those three its own O, and its N except on a nitride, are crowded as its other fragments are. No other solid has a surface of its own, so the model can miss the growth of an oxide that ends a real window. The cycles ended sooner only where they repeated exactly, or were very slow to integrate. Any others are marked as still changing if their deposit varied by over 5% plus 0.005 atoms a nm² in the last 30, unless they swing. A swing's mean can depend on the time steps. The metal and each calculated compound of the film's two elements can grow, with no barrier to nucleation or to mixing, though a bare metal atom reaches a compound only through its pure solid, and one atomic layer of the earlier film can react in each cycle, or in the whole of a reactant's run by itself. Many windows rest on that depth. Bare foreign adatoms that are under 1e-20 a site name no solid, unless the face also holds islands of them, or bare carbon chains.", "crowding": "A fragment's binding weakens as in DFT's layers of it, or of one with the same two or more atoms other than H, and steeply beyond the densest, which a small cell can make too sharp for a large ligand. Any other, and NH3, is raised by the layer's spreading pressure times its van der Waals footprint, and if it's volatile by at most its binding. Any attraction in DFT's layers is left out, unless single atoms gather into islands. A gas with a calculated vapour pressure counts as volatile above 1e-4 Pa, a sharp switch that can itself start or stop the growth. Only this cycle's own layers lend their curves, so another cycle on this face may crowd the same fragment differently. A molecule that may lie on top of the layer takes almost no room, so one that evaporates slowly can pile up past a layer. A metal complex's saddle is raised as its reactants are, and any other by the mean of its two sides. There are no hydrogen bonds between unlike species, so NH3 and H2O are hindered too much. In 5678 of our rev-vdW-DF2 calculations of a fragment or a saddle in a layer of another, made after this rule was chosen, the mean rise was 0.52 eV, and 0.80 eV by this rule, whose mean error was 0.50 eV (77% of the rises' mean size). 40% of those layers were of O, CO, Cl or F, and 75% on pure metals. A full layer can jam, since a step's products need their whole size in it, which can give a false lack of growth. Growth can be very sensitive to those sizes: making one residue 7% smaller cut one cycle's a hundredfold, and giving fragments that differ only in H their own sizes, in place of one, moved some onsets by over 200 K, in several functionals alike. The model also assumes that H crowds only H, that bare metal atoms crowd only each other, that a co-reactant's own O, N, halogen, Si, B, Al or Zn species crowd only each other (but for O beside a halide or oxide precursor), and that all the rest crowd each other. In DFT's layers those groups do crowd each other. The assumption stands in for a real layer's defects and for reactions on top of it, so the groups' amounts can add up to more than a real face holds. One further run has a single group. Where a layer was calculated in two cells, and its lone fragment binds more strongly in the wider one than in the narrower, that gain is left out, as is any smaller repulsion."}, "checks_against_measurements": ["This model missed our pass mark against published processes (70% of each outcome right, and temperatures within 50 K, better than guessing their median and 75% in order). So did an earlier version, whose cases guided its changes. It ran at its own doses, on flat faces, and is fitted to no case, but wasn't built blind to any. Growth counted, self-limited or not, at any temperature that the paper tried, unless one foreign solid stayed favoured. The figures are rev-vdW-DF2's. Its new cases are too few for a pass. Of 6 processes that grew the metal, it grew it in 3, but all of those are just old cases with one more dose. In 6 that grew an oxide or a nitride, it grew no metal, but nothing else either. For 7 precursors, its temperatures of decomposition were a mean 219 K from the published ones (42% of the absolute temperature; +162 K with its sign), or 120 K (23%; +40 K) if their carbon can become graphite, against 85 K for guessing their median. Many of the published ones are only upper bounds, and one is disputed. On the old cases, which are no test of the changes, it grew the metal in 19 of the 24 that did (RPBE in 4, and rev-vdW-DF2 in 2 if every adsorbate crowds every other), and wrongly in 3 of the 11 that didn't. It was off by 78 K (16%; +58 K) in 18 lowest reported temperatures of growth, against 47 K for guessing, and by 267 K (50%; +255 K) in 8 of decomposition, or 126 K (24%; +37 K) with graphite, against 86 K. Temperatures outside 50 to 650 °C count as those ends, and without graphite 9 of the 15 precursors didn't decompose below 650 °C. Most of the processes that grew the metal burn the ligands of Ru, Rh or Ir, and none confirms the model's growth from a chloride, or of a silicide or an aluminide.", "Against the tabulated enthalpies of 26 whole reactions of 12 precursors (halides, carbonyls and RuO₄), for each molecule of precursor, the mean absolute error was 1.57 eV (47% of the mean size) in rev-vdW-DF2, 1.59 (47%) in r²SCAN+rVV10, 1.94 (57%) in optB88-vdW and 1.76 (52%) in RPBE. Every one was too far uphill in every method, so the methods' spread doesn't show this error. VASP repeated three of them in all but RPBE, and was a further 0.05 to 0.36 eV uphill (2% to 13% of the error). In rev-vdW-DF2, 93 differences between them of over 0.3 eV (5.1 on average) were 15% off, and 95% had the right sign. So rev-vdW-DF2 missed our pass mark (0.5 eV and 15%). For 3 that burn two precursors' ligands, the mean absolute error was 5.53 eV (8.9% of the mean size) in rev-vdW-DF2, 4.46 (7.1%) in r²SCAN+rVV10, 5.67 (9.1%) in optB88-vdW and 4.88 (7.8%) in RPBE. So rev-vdW-DF2 missed our pass mark (the same).", "Against 15 barriers of small molecules on Ru, Rh, Ir and NiAl, derived from measurements (three are those of functionals that match molecular beams, one of them RPBE), the mean absolute error was 0.41 eV (46% of the mean size) in rev-vdW-DF2, 0.50 (55%) in r²SCAN+rVV10, 0.35 (39%) in optB88-vdW and 0.16 (18%) in RPBE. On average rev-vdW-DF2 put the 7 from the gas 0.56 eV (77%) too low, the 5 splittings on the surface 0.29 eV (31%) too low and the 3 recombinations 0.28 eV (22%) too high. In rev-vdW-DF2, 29 differences between them of over 0.2 eV (0.87 on average) were 58% off, and 86% had the right sign. So rev-vdW-DF2 missed our pass mark (0.2 eV and 25%, with differences under 50% off and 85% right in sign). RPBE met it. Trends between faces are barely tested. No measured case had a halogen, a precursor or a large ligand, or was on Mo or a silicide.", "Against 9 binding energies of H, O and small molecules on Ru, Rh and Ir, derived from measurements, the mean absolute error was 0.33 eV (29% of the mean size) in rev-vdW-DF2, 0.49 (43%) in r²SCAN+rVV10, 0.33 (29%) in optB88-vdW and 0.29 (25%) in RPBE. In rev-vdW-DF2, all of them were too strong. RPBE's error is mostly that of NH₃ and two alkanes, which it binds too weakly or not at all. In rev-vdW-DF2, 7 differences between them of over 0.2 eV (0.61 on average) were 25% off, and 100% had the right sign. So rev-vdW-DF2 missed our pass mark (0.2 eV and 25%, with differences under 50% off and 85% right in sign). Trends between faces are barely tested. No measured case had a halogen, a precursor or a large ligand, or was on Mo or a compound."], "this_network": {"fragments": 62, "steps": {"with a saddle": 98}, "layers": 15}, "how_steps_are_given": "Each functional's list is the reaction energy and the barrier (electronic, in eV), and log10 of the rate constant per second at 200, 300 and 400 °C. All are for the bare face, and count from reactants that lie apart, so crowding changes them. A rate is the constant times each reactant's coverage, and a landing's is for one site at its dose's pressure. The bonds and the prefactor are rev-vdW-DF2's, and the prefactor goes with the electronic barrier at 300 °C. The lists of fastest steps rank only scissions, chosen transfers and desorption, and not additions or most other reverse steps, which may be faster.", "cycle": {"simulation": "rev-vdW-DF2's at 50 °C", "outcome": "unlimited growth, off the film's composition, with solid C favoured", "its last cycle's balance for each Ni atom, to two figures, without traces but with side reactions, which an endless supply of gas can make huge": "Ni(Me-amd)2(g) + 1.6 AlH(CH3)2(g) → Ni(s) + 1.6 Al(Me-amd)(CH3)2(g) + 0.18 HMe-amd(g) + 0.16 CH3NC(CH3)NCH2(g) + 0.83 H2(g)", "route": "One closed route along that cycle's net flows, for one unit of Ni. Others run beside it, so its net reaction needn't be the balance.", "net": {"reaction": "Ni(Me-amd)2(g) + 2 AlH(CH3)2(g) → Ni(s) + 2 Al(Me-amd)(CH3)2(g) + H2(g)", "electronic energy, and free energy at 200, 300 and 400 °C with each gas at 1 bar, in eV": {"rev-vdW-DF2": [-4.84, -4.48, -4.42, -4.37], "r²SCAN+rVV10": [-5.1, -4.74, -4.68, -4.63], "optB88-vdW": [-4.84, -4.48, -4.43, -4.37], "RPBE": [-4.45, -4.09, -4.03, -3.98]}, "agreement": "The functionals agree on the sign at 300 °C, where they differ by up to 0.65 eV, or 15% of its mean size.", "by_other_methods": {"about": "Enthalpy at 298 K, partly from measurement. The gases and the solid's free atoms are in each method, in Gaussians, with rev-vdW-DF2's vibrations. The atoms condense by their elements' measured enthalpies of sublimation (CRC Handbook, 2000), and a compound forms from its elements in rev-vdW-DF2. It has no spin–orbit coupling, whose lowering of a heavy atom would put deposition further downhill. No rate or simulation uses it. Against the tabulated enthalpies of 12 reductions of gaseous halides and oxides by H₂, the mean absolute error was 0.46 eV (20% of the mean size) in ωB97M-V, 0.55 (23%) in ωB97M(2) and 0.35 (15%) in CCSD(T). So ωB97M-V missed our pass mark (0.5 eV and 15%). On the 26 reactions by which the slabs' methods were checked, the mean absolute error was 0.72 eV (21% of the mean size) in ωB97M-V, 0.85 (25%) in ωB97M(2) and 0.32 (9.4%) in CCSD(T). On the 3 that burn ligands, the mean absolute error was 1.68 eV (2.7% of the mean size) in ωB97M-V, 1.68 (2.7%) in ωB97M(2) and 0.32 (2.1%) in CCSD(T) (on the 1 that gave a value). No scored case had Rh or Ir. The double hybrid ωB97M(2) can break down on Ni and Co complexes: it gives 4.0 eV for Ni(CO)4 → Ni + 4 CO, over twice CCSD(T)'s 1.9. No scored case had Co.", "enthalpy_at_25_°C_eV": {"CCSD(T)": -4.6, "ωB97M-V": -5.2, "ωB97M(2)": -4.23}}}, "doses": [{"dose": "Ni(Me-amd)2", "sum": "Ni(Me-amd)2(g) → Ni(s) + 2 Me-amd*", "steps": [{"step": "Ni(Me-amd)2(g) → Ni(Me-amd)2*", "rev-vdW-DF2": [-3.33, 0.0, 3.7, 3.7, 3.7], "r²SCAN+rVV10": [-3.45, 0.0, 3.7, 3.7, 3.7], "optB88-vdW": [-3.51, 0.0, 3.7, 3.7, 3.7], "RPBE": [-0.98, 0.0, 3.7, 3.2, 2.1]}, {"step": "Ni(Me-amd)2* → Ni(Me-amd)* + Me-amd*", "rev-vdW-DF2": [-0.01, 0.42, 8.2, 9.0, 9.5], "r²SCAN+rVV10": [0.05, 0.49, 7.5, 8.4, 9.0], "optB88-vdW": [-0.05, 0.39, 8.6, 9.3, 9.8], "RPBE": [-0.51, 0.38, 8.7, 9.4, 9.9], "bonds_at_the_saddle": "Ni–N 3.11 Å", "log10_prefactor": 12.7}, {"step": "Ni(Me-amd)* → Ni* + Me-amd*", "rev-vdW-DF2": [0.23, 0.43, 7.6, 8.4, 9.0], "r²SCAN+rVV10": [0.32, 0.49, 7.1, 8.0, 8.6], "optB88-vdW": [0.21, 0.44, 7.5, 8.4, 8.9], "RPBE": [0.38, 0.78, 3.9, 5.4, 6.4], "bonds_at_the_saddle": "Ni–N 3.21 Å", "log10_prefactor": 12.2}, {"step": "Ni* → Ni(s)", "reaction_energy_eV": {"rev-vdW-DF2": -0.96, "r²SCAN+rVV10": -1.2, "optB88-vdW": -0.92, "RPBE": -0.87}}]}, {"dose": "AlH(CH3)2", "sum": "2 AlH(CH3)2(g) + 2 Me-amd* → 2 Al(Me-amd)(CH3)2(g) + H2(g)", "steps": [{"step": "AlH(CH3)2(g) → AlH(CH3)2*", "times": "2", "rev-vdW-DF2": [-1.78, 0.0, 3.7, 4.8, 4.9], "r²SCAN+rVV10": [-2.09, 0.0, 2.7, 4.1, 4.8], "optB88-vdW": [-1.72, 0.0, 3.6, 4.7, 4.9], "RPBE": [-1.06, 0.0, 4.6, 5.0, 4.9]}, {"step": "AlH(CH3)2* → Al(CH3)2* + H*", "times": "2", "rev-vdW-DF2": [-0.1, 0.06, 12.9, 13.0, 13.1], "r²SCAN+rVV10": [-0.14, 0.05, 13.0, 13.1, 13.1], "optB88-vdW": [-0.07, 0.08, 12.7, 12.8, 12.9], "RPBE": [-0.11, 0.06, 13.0, 13.1, 13.1], "bonds_at_the_saddle": "Al–H 2.54 Å", "log10_prefactor": 13.6}, {"step": "Al(CH3)2* + Me-amd* → Al(Me-amd)(CH3)2*", "times": "2", "rev-vdW-DF2": [-0.18, 0.14, 9.3, 9.6, 9.8], "r²SCAN+rVV10": [-0.17, 0.12, 9.6, 9.8, 9.9], "optB88-vdW": [-0.22, 0.14, 9.3, 9.6, 9.8], "RPBE": [0.17, 0.47, 5.8, 6.7, 7.3], "bonds_at_the_saddle": "Al–N 2.99 Å", "log10_prefactor": 10.8}, {"step": "Al(Me-amd)(CH3)2* → Al(Me-amd)(CH3)2(g)", "times": "2", "rev-vdW-DF2": [1.38, 1.38, 7.0, 9.3, 11.0], "r²SCAN+rVV10": [1.54, 1.54, 5.2, 7.9, 9.7], "optB88-vdW": [1.47, 1.47, 5.9, 8.5, 10.3], "RPBE": [-0.41, 0.0, 13.0, 13.1, 13.1], "log10_prefactor": 21.4}, {"step": "2 H* → H2*", "note": "Its top is the highest of several saddles.", "rev-vdW-DF2": [0.57, 0.78, 5.4, 6.9, 7.9], "r²SCAN+rVV10": [0.86, 0.87, 4.4, 6.1, 7.3], "optB88-vdW": [0.44, 0.78, 5.5, 7.0, 8.0], "RPBE": [0.36, 0.74, 5.8, 7.3, 8.3], "bonds_at_the_saddle": "H–H 1.26 Å", "log10_prefactor": 13.8}, {"step": "H2* → H2(g)", "rev-vdW-DF2": [0.04, 0.04, 11.8, 11.7, 11.6], "r²SCAN+rVV10": [0.04, 0.04, 11.8, 11.7, 11.6], "optB88-vdW": [0.05, 0.05, 11.6, 11.6, 11.5], "RPBE": [-0.01, 0.0, 12.3, 12.1, 11.9], "log10_prefactor": 12.0}]}]}, "competing_reactions": {"fastest_steps_of_each_reactant_and_ligand": {"Ni(Me-amd)2*": [{"step": "Ni(Me-amd)2* → Ni(Me-amd)* + Me-amd*", "values": "as above"}, {"step": "Ni(Me-amd)2* → Ni(CH3NC(CH3)NCH2)(Me-amd)* + H*", "rev-vdW-DF2": [0.32, 1.11, 1.9, 3.7, 5.0], "r²SCAN+rVV10": [0.07, 0.97, 3.4, 4.9, 6.0], "optB88-vdW": [0.48, 1.26, 0.3, 2.3, 3.8], "RPBE": [0.88, 1.54, -2.7, -0.1, 1.7], "bonds_at_the_saddle": "C–H 1.58 Å", "log10_prefactor": 13.4}, {"step": "Ni(Me-amd)2* + H* → Ni(Me-amd)* + HMe-amd*", "note": "Its top is the highest of several saddles.", "rev-vdW-DF2": [0.32, 1.16, 0.4, 2.4, 3.9], "r²SCAN+rVV10": [0.37, 1.25, -0.6, 1.7, 3.3], "optB88-vdW": [0.34, 1.24, -0.5, 1.7, 3.3], "RPBE": [0.22, 1.4, -2.2, 0.3, 2.1], "bonds_at_the_saddle": "Ni–N 1.98 Å, N–H 1.42 Å", "log10_prefactor": 12.6}, {"step": "Ni(Me-amd)2* → Ni(Me-amd)2(g)", "rev-vdW-DF2": [3.33, 3.33, -13.2, -7.2, -3.0], "r²SCAN+rVV10": [3.45, 3.45, -14.4, -8.2, -3.8], "optB88-vdW": [3.51, 3.51, -15.0, -8.7, -4.3], "RPBE": [0.98, 0.98, 11.9, 13.1, 13.1], "log10_prefactor": 22.1}], "AlH(CH3)2*": [{"step": "AlH(CH3)2* → Al(CH3)2* + H*", "values": "as above"}, {"step": "AlH(CH3)2* → AlH(CH3)* + CH3*", "rev-vdW-DF2": [0.28, 0.39, 8.0, 8.7, 9.2], "r²SCAN+rVV10": [0.11, 0.31, 8.8, 9.3, 9.7], "optB88-vdW": [0.39, 0.43, 7.5, 8.3, 8.8], "RPBE": [0.39, 0.53, 6.5, 7.4, 8.1], "bonds_at_the_saddle": "Al–C 2.99 Å", "log10_prefactor": 12.1}, {"step": "AlH(CH3)2* → AlH(CH3)2(g)", "rev-vdW-DF2": [1.78, 1.78, -1.3, 1.8, 4.0], "r²SCAN+rVV10": [2.09, 2.09, -4.5, -0.8, 1.7], "optB88-vdW": [1.72, 1.72, -0.7, 2.3, 4.5], "RPBE": [1.06, 1.06, 6.4, 8.2, 9.4], "log10_prefactor": 17.5}], "Me-amd*": [{"step": "Me-amd* → CH3NC(CH3)NCH2* + H*", "rev-vdW-DF2": [0.25, 1.07, 2.5, 4.3, 5.5], "r²SCAN+rVV10": [0.05, 0.94, 4.0, 5.5, 6.5], "optB88-vdW": [0.39, 1.22, 1.0, 3.0, 4.4], "RPBE": [0.58, 1.4, -0.9, 1.4, 3.1], "bonds_at_the_saddle": "C–H 1.57 Å", "log10_prefactor": 13.7}], "CH3*": [{"step": "CH3* → CH2* + H*", "rev-vdW-DF2": [0.4, 0.87, 5.1, 6.5, 7.5], "r²SCAN+rVV10": [0.36, 0.89, 5.0, 6.4, 7.5], "optB88-vdW": [0.43, 0.92, 4.6, 6.1, 7.2], "RPBE": [0.53, 0.96, 4.2, 5.8, 6.9], "bonds_at_the_saddle": "C–H 1.88 Å", "log10_prefactor": 14.2}, {"step": "CH3* → CH3(g)", "rev-vdW-DF2": [1.69, 1.69, -0.5, 2.4, 4.4], "r²SCAN+rVV10": [1.69, 1.69, -0.6, 2.4, 4.4], "optB88-vdW": [1.59, 1.59, 0.5, 3.3, 5.2], "RPBE": [1.12, 1.12, 5.5, 7.4, 8.7], "log10_prefactor": 17.2}]}, "the_precursor_alone": {"about": "One dose and purge of the precursor on the clean face at 400 °C, in rev-vdW-DF2's simulation.", "gases_given_off_less_taken_up_per_nm2": {"CH3NC(CH3)NCH2(g)": 9600, "H2(g)": 7700, "Ni(Me-amd)2(g)": -6400, "HCN(g)": 3000, "CH3NCCH2(g)": 1500, "CH3CHNCH3(g)": 1500, "HMe-amd(g)": 300}, "left_on_each_nm2": {"CN*": 4.9, "Ni*": 1.7, "N*": 0.22}, "one_of_its_routes": "Ni(Me-amd)2(g) → Ni(s) + 2 CH3NC(CH3)NCH2(g) + H2(g)", "steps": [{"step": "Ni(Me-amd)2(g) → Ni(Me-amd)2*", "values": "as above"}, {"step": "Ni(Me-amd)2* → Ni(Me-amd)* + Me-amd*", "values": "as above"}, {"step": "Ni(Me-amd)* → Ni* + Me-amd*", "values": "as above"}, {"step": "Me-amd* → CH3NC(CH3)NCH2* + H*", "times": "2", "values": "as above"}, {"step": "CH3NC(CH3)NCH2* → CH3NC(CH3)NCH2(g)", "times": "2", "rev-vdW-DF2": [2.4, 2.4, -5.7, -1.4, 1.6], "r²SCAN+rVV10": [2.71, 2.71, -9.0, -4.2, -0.7], "optB88-vdW": [2.41, 2.41, -5.8, -1.5, 1.5], "RPBE": [0.96, 0.96, 9.6, 11.2, 12.4], "log10_prefactor": 19.7}, {"step": "2 H* → H2*", "values": "as above"}, {"step": "H2* → H2(g)", "values": "as above"}, {"step": "Ni* → Ni(s)", "values": "as above"}]}, "by_thermodynamics": {"about": "Each reactant's most favourable overall reaction by itself or with the film, whatever its rate, among the calculated solids and this network's gases, by rev-vdW-DF2's free energy at 300 °C.", "Ni(Me-amd)2": {"reaction": "23/2 NiAl(s) + Ni(Me-amd)2(g) → 5/2 Ni5Al3(s) + 4 AlN(s) + 7/2 C(s) + 9/2 CH4(g)", "electronic energy, and free energy at 200, 300 and 400 °C with each gas at 1 bar, in eV": {"rev-vdW-DF2": [-12.3, -13.9, -14.15, -14.4], "r²SCAN+rVV10": [-12.71, -14.31, -14.57, -14.81], "optB88-vdW": [-13.36, -14.96, -15.22, -15.46], "RPBE": [-10.34, -11.93, -12.19, -12.44]}, "agreement": "The functionals agree on the sign at 300 °C, where they differ by up to 3.03 eV, or 22% of its mean size."}, "AlH(CH3)2": {"reaction": "2 NiAl(s) + AlH(CH3)2(g) → Ni2Al3(s) + 1/4 C(s) + 7/4 CH4(g)", "electronic energy, and free energy at 200, 300 and 400 °C with each gas at 1 bar, in eV": {"rev-vdW-DF2": [-2.04, -1.97, -1.98, -1.99], "r²SCAN+rVV10": [-2.14, -2.07, -2.08, -2.09], "optB88-vdW": [-1.98, -1.91, -1.92, -1.93], "RPBE": [-1.93, -1.87, -1.88, -1.88]}, "agreement": "The functionals agree on the sign at 300 °C, where they differ by up to 0.20 eV, or 10% of its mean size."}}, "decomposition_in_the_gas": {"method": "Single points in Gaussian bases in our DFT code, on PBE0-D3(BJ) structures, for the single steps that a search with the learned potential OrbMol-v2 found likeliest. Saddles have transition-state theory's rates, and bonds that break without one a ceiling, from rejoining at every collision. The rates are for 10 Pa of the vapour in 100 Pa of N2, and are forward ones alone, so less is lost where the products rejoin. Surfaces, chains and routes of several steps aren't counted, and can be far faster. Against 5 measured rates of silanes' and aluminium alkyls' eliminations at high pressure, the rates were off by a mean factor of 18.1 in ωB97M-V, 19.8 in PBE0-D3(BJ) and 86.0 in r²SCAN-D4. As free-energy barriers, in ωB97M-V, 8 differences between them of over 0.2 eV (0.68 on average) were 29% off, and 100% had the right sign. So ωB97M-V missed our pass mark (tenfold, with differences under 50% off and 85% right in sign). No transition metal's rate was checked, nor the slowing at low pressure. These rates aren't in the simulation.", "Ni(Me-amd)2": {"fastest_at_400_°C": "Ni(Me-amd)2 → NiH(Me-amd) + CH3NC(CH3)NCH2", "doubts": ["Some of these results are doubtful; see the notes after them."], "log10 of a ceiling on the calculated channels' forward rate per second at 200, 300 and 400 °C": {"ωB97M-V": [-7.4, -2.3, 1.3], "PBE0-D3(BJ)": [-8.8, -3.4, 0.4], "r²SCAN-D4": [-7.5, -3.5, -0.3], "ωB97M(2)": [-10.5, -4.7, -1.8], "CCSD(T)": [-9.3, -5.1, -1.8]}, "notes_on_the_results": {"doubts": ["The fastest channel, Ni(Me-amd)2 → NiH(Me-amd) + CH3NC(CH3)NCH2, needs a change of spin, so its real rate may be lower by many powers of ten.", "ωB97M-V's energy of Ni(Me-amd)2 → NiH(Me-amd) + CH3NC(CH3)NCH2 is 43 kJ/mol below CCSD(T)'s 326 (both electronic), so the main value is unsure.", "The energy of Ni(Me-amd)2 → NiH(Me-amd) + CH3NC(CH3)NCH2 by ωB97M(2) lies 43 kJ/mol outside the other functionals' 283 to 305 (all electronic). Either side may be wrong."]}}, "AlH(CH3)2": {"fastest_at_400_°C": "AlH(CH3)2 → AlH(CH3) + CH3", "log10 of a ceiling on the calculated channels' forward rate per second at 200, 300 and 400 °C": {"ωB97M-V": [-20.9, -14.0, -9.5], "PBE0-D3(BJ)": [-19.9, -12.5, -7.8], "r²SCAN-D4": [-18.8, -11.5, -6.9], "ωB97M(2)": [-21.1, -13.9, -9.3], "CCSD(T)": [-20.2, -13.2, -8.7]}, "notes_on_the_results": {"doubts": ["The splitting of Al2H2(CH3)4 or Al3H3(CH3)6 isn't counted as decomposition. In ωB97M-V, under 0.1% of the formula units in 10 Pa are single AlH(CH3)2 at 100 °C, and 99.9% at 400 °C. The total lacks their reactions with each other, and the oligomers' own channels."]}}}}, "simulated_growth": {"about": "Simulated every 25 °C. Growth is the metal's atoms a nm² in the last cycle, and counts from 0.15. It's unlimited, as in chemical vapour deposition, if it's over 30 or if a dose of the precursor by itself still deposits over a quarter as much after 200 to 1,900 s of it, on the shared steps, which lack any traps or routes that this cycle's add. That deposit may then still be changing, by tenfold or more. What one reactant deposits otherwise is named at about that share, and etching is a net loss of the metal. Such rates assume an endless supply of gas. Self-limited growth needn't be saturated, since the cycle may clear the residues that stop a reactant by itself. A window is where growth is self-limited, the metal's share of the deposit is within 9 at.% of the film's, the precursor doesn't go on depositing with its residues, and no foreign solid is named. One is named only if it's favoured at the end of every dose (in unlimited growth, of the precursor's), among the elements and the incomplete set of compounds, nearly all binary, that were calculated. The face also has to hold over one atom a nm² of each of its foreign elements, even if only in whole ligands, so a solid may be favoured within a window too. Of several, the one that gains most for each of its atoms is named, though another may be more stable. All four functionals put every checked deposition from a halide, a carbonyl or RuO4 too far uphill, by about half of its enthalpy's mean size, so a lack of growth, or etching, may be false even where they agree.", "doubt": "Any metal from the precursor by itself grows at this compound face's rates, though it would soon cover the face, so such growth may be false. As the precursor lands, a ligand already lets go of much of its hold on the metal, so its binding includes that, and its first barriers aren't those of the whole molecule. Whether a search finds such a form is partly chance, and can make similar precursors' binding differ by over 2 eV. The precursor's carbon has no sink in the model's main runs, so any that stays shuts the face, and limits the growth by assumption. A lack of deposition by the precursor alone, or a window's upper end, is therefore no sign that it's stable. In the other limit, if its carbon can also become graphite with no barrier, which may be too easy, the precursor alone first goes on depositing at 75 °C in rev-vdW-DF2. Only bare C atoms and chains become graphite, so any other fragments can jam the face, and delay that by over 100 K. Near or below the simulated amounts of Al(CH3)*, DFT's layers rebuild the face or react, so their saturation is unsure, and a real face may go on reacting.", "rev-vdW-DF2": {"outcomes": {"50 to 325 °C": "unlimited growth, off the film's composition, with solid C favoured", "350 to 650 °C": "the cycles deposit an excess of the co-reactant's metal, with solid C favoured; the co-reactant by itself, from the clean face, goes on depositing its own metal"}, "°C": [100, 150, 200, 250, 300, 350, 400], "Ni in a cycle": [0.7, 14, 830, 4400, 8500, 0.01, 0], "Al in a cycle": [0, 0, 0.11, 2.5, 23, 180, 1300], "Ni from the precursor alone, with no sink for its carbon": [0.73, 17, 800, 3800, 6700, 6100, 5500], "Ni from the precursor alone, if its residues can form solids, and its carbon graphite, with no barrier": [0.73, 17, 800, 3800, 6200, 3600, 3200], "atoms from AlH(CH3)2 alone, in one dose after a long exposure of the clean face": [0, 0, 0.053, 1.2, 18, 180, 1300], "still_changing_in_the_last_cycle": "50 °C", "C left in broken ligands by its first dose": [5.2, 4.1, 4.9, 5.3, 5.4, 5.1, 4.9]}, "r²SCAN+rVV10": {"outcomes": {"50 to 275 °C": "no growth of NiAl, with solid C favoured", "300 °C": "no growth of NiAl, with solid C favoured; the co-reactant by itself, from the clean face, goes on depositing its own metal", "325 to 650 °C": "the cycles deposit an excess of the co-reactant's metal, with solid C favoured; the co-reactant by itself, from the clean face, goes on depositing its own metal"}, "°C": [100, 150, 200, 250, 300, 350, 400], "Ni in a cycle": [0, 0, 0, 0.035, 0, 0, 0], "Al in a cycle": [0, 0, 0, 0.022, 0.3, 3.9, 36], "Ni from the precursor alone, with no sink for its carbon": [0, 0, 0, 0.013, 0.14, 1.3, 9.9], "Ni from the precursor alone, if its residues can form solids, and its carbon graphite, with no barrier": [0, 0, 0, 0.013, 0.14, 1.3, 9.8], "atoms from AlH(CH3)2 alone, in one dose after a long exposure of the clean face": [0, 0, 0, 0, 0.28, 3.8, 36], "earlier_cycles_that_did_grow_where_the_last_doesn't,_if_ten_or_more": {"300 °C": 23}, "C left in broken ligands by its first dose": [6.7, 6.8, 6.8, 6.7, 6.6, 6.5, 6.6], "at_300_°C_where_the_cycles_give_no_growth": {"left_on_each_nm2": {"Al*": 13, "Al(CH3)*": 8.5, "C2*": 4.3}, "most_limiting_step": "CHC* + H* → C2H2*, in the dose and purge of AlH(CH3)2. Its barrier on the bare face is 1.12 eV. Made ten times faster both ways, it raises the growth a few cycles later from 1.6e-07 to 0.018, the most of 4 tried that pile up no residue. Over the last 20 of 200 more cycles the mean growth is 0.024 with that haste, and 7e-08 without."}}, "optB88-vdW": {"outcomes": {"50 to 100 °C": "self-limited growth, off the film's composition, with solid C favoured", "125 to 400 °C": "unlimited growth, off the film's composition, with solid C favoured", "425 to 500 °C": "unlimited growth, off the film's composition, with solid C favoured; the co-reactant by itself, from the clean face, goes on depositing its own metal", "525 to 650 °C": "the cycles deposit an excess of the co-reactant's metal, with solid C favoured; the co-reactant by itself, from the clean face, goes on depositing its own metal"}, "°C": [100, 150, 200, 250, 300, 350, 400], "Ni in a cycle": [0.61, 0.72, 22, 710, 5000, 23000, 47000], "Al in a cycle": [0, 0, 0.16, 3.3, 26, 230, 1600], "Ni from the precursor alone, with no sink for its carbon": [0.13, 0.77, 18, 690, 4900, 19000, 46000], "Ni from the precursor alone, if its residues can form solids, and its carbon graphite, with no barrier": [0.13, 0.77, 19, 690, 4700, 17000, 40000], "atoms from AlH(CH3)2 alone, in one dose after a long exposure of the clean face": [0, 0, 0.061, 1.4, 20, 180, 1000], "still_changing_in_the_last_cycle": "100 and 175 °C", "C left in broken ligands by its first dose": [0.29, 3.3, 3.5, 3.4, 2.5, 2.0, 1.4]}, "RPBE": {"outcomes": {"50 to 175 °C": "self-limited growth, off the film's composition, with solid C favoured", "200 to 350 °C": "unlimited growth, off the film's composition, with solid C favoured", "375 °C": "unlimited growth, with solid C favoured; the co-reactant by itself, from the clean face, goes on depositing its own metal", "400 to 575 °C": "unlimited growth, off the film's composition, with solid C favoured; the co-reactant by itself, from the clean face, goes on depositing its own metal", "600 to 650 °C": "the cycles deposit an excess of the co-reactant's metal, with solid C favoured; the co-reactant by itself, from the clean face, goes on depositing its own metal"}, "°C": [100, 150, 200, 250, 300, 350, 400], "Ni in a cycle": [0.66, 0.55, 0.69, 2.5, 7.3, 3.3, 0.81], "Al in a cycle": [0, 0, 0, 0, 0.031, 0.46, 5.0], "Ni from the precursor alone, with no sink for its carbon": [0, 0.015, 0.42, 2.5, 7.1, 4.0, 2.0], "Ni from the precursor alone, if its residues can form solids, and its carbon graphite, with no barrier": [0, 0.015, 0.42, 2.5, 7.1, 4.0, 2.0], "atoms from AlH(CH3)2 alone, in one dose after a long exposure of the clean face": [0, 0, 0, 0, 0.015, 0.4, 4.4], "C left in broken ligands by its first dose": [0, 0, 0, 0, 0, 0, 0]}, "rev-vdW-DF2, if every adsorbate crowds every other": {"50 °C": "no growth of NiAl", "75 °C": "self-limited growth, off the film's composition", "100 to 250 °C": "no growth of NiAl, with solid C favoured", "275 to 525 °C": "unlimited growth, off the film's composition, with solid C favoured", "550 °C": "unlimited growth, with solid C favoured", "575 to 650 °C": "the cycles deposit an excess of the co-reactant's metal; the co-reactant by itself, from the clean face, goes on depositing its own metal"}}, "one_simulated_cycle": {"about": "Cycle 100 of rev-vdW-DF2's simulation at 50 °C, on each nm². Only the largest amounts are given.", "doses": [{"dose": "Ni(Me-amd)2", "gases_given_off_less_taken_up": {"Ni(Me-amd)2(g)": -0.51, "CH3NC(CH3)NCH2(g)": 0.083, "HMe-amd(g)": 0.081}, "left_after_its_purge": {"Al(CH3)*": 8.5, "CN*": 5.0, "Me-amd*": 0.86, "CH3NC(CH3)NC*": 0.087, "Ni*": 0.077}, "change_in_solids": {"Ni(s)": 0.51}}, {"dose": "AlH(CH3)2", "gases_given_off_less_taken_up": {"AlH(CH3)2(g)": -0.83, "Al(Me-amd)(CH3)2(g)": 0.83, "H2(g)": 0.42, "CH3CHNCH3(g)": 0.02, "HMe-amd(g)": 0.011}, "left_after_its_purge": {"Al(CH3)*": 8.5, "CN*": 5.0, "CH3NC(CH3)NC*": 0.083, "Ni*": 0.077}, "change_in_solids": {}}], "atoms_still_piling_up_in_each_cycle": {"N": 0.016, "C": 0.012}}, "simulated_window_up_to_400_°C": {"rev-vdW-DF2": "none", "r²SCAN+rVV10": "none", "optB88-vdW": "none", "RPBE": "none", "agreement": "No functional has one.", "rev-vdW-DF2, if every adsorbate crowds every other": "none", "self-limited growth, without the window's other conditions": {"rev-vdW-DF2": "none", "r²SCAN+rVV10": "none", "optB88-vdW": "50 to 100 °C", "RPBE": "50 to 175 °C"}}}